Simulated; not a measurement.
{"formula": "Ti8VGe2", "space_group": "C2/m", "property": "orbital make-up of the electronic states", "method": {"name": "r²SCAN, with Löwdin's projections of the states", "program": "our DFT code", "known_error": "In our tests on 61 crystals, our DFT code and VASP agreed within 0.05 eV on a centre and 1 point on a share nine times in ten, but another choice of orbitals often changes a share by 10 to 60% of itself, and typically moves a centre by 0.1 eV, or by 0.3 for an early metal's d and 0.7 for a metal's p."}, "notes": ["Our DFT code projects the states on free atoms' orbitals, made orthogonal by Löwdin's method, and our own script averages over energy, so counts and shares are approximate.", "A shell's centre is the mean energy of the middle 80% of its filled states, over all its element's atoms, and its marks are the means around their 10% and 90% points. Its count includes its share of the bonds, so a formally empty shell has one too.", "Energies are from the Fermi level, and states are counted down to −17 eV. A shell may have gaps between its marks, so its centre is a mean and needn't be a level. Weight in a distant band can pull a mark far out, and the centre too.", "Densities of states are of both spins, and are converged to about 5%, except beside narrow peaks and in dips. Those at the Fermi level are averaged over about 0.1 eV, so beside a steep edge they take in its tail.", "The rest of the states lies in shells that aren't named, such as most elements' outer s, or in no orbital, as between the atoms. Most metals' empty p shells aren't projected on, so their neighbours' counts and shares take in part of that weight.", "The remaining notes are on the crystal's structure and ground state.", "A non-collinear magnetic order, of which none was calculated, may be lower.", "r²SCAN can give a metal moments that are too large, or that the real one lacks, and can choose the wrong order."], "caution": "The crystal's structure or ground state is in some doubt; see the notes after the results.", "structure": {"cell": {"a": 15.315, "b": 3.781, "c": 6.948, "beta": 114.18}, "sites": [["Ti", "4i", 0.0825, 0, 0.4596], ["Ti", "4i", 0.1759, 0, 0.9268], ["Ti", "4i", 0.3333, 0, 0.7421], ["Ti", "4i", 0.4602, 0, 0.2163], ["V", "2a", 0, 0, 0], ["Ge", "4i", 0.3013, 0, 0.3272]], "relaxed_in": "r²SCAN", "starting_structure": "a calculated one from the Alexandria database"}, "values": {"filled_shells": {"Ti 3d": {"electrons_per_atom": 2.9, "centre_eV": -1.33, "lower_mark_eV": -3.2, "upper_mark_eV": -0.3}, "V 3d": {"electrons_per_atom": 3.9, "centre_eV": -1.38, "lower_mark_eV": -2.3, "upper_mark_eV": -0.5}, "Ge 4s": {"electrons_per_atom": 1.4, "centre_eV": -9.15, "lower_mark_eV": -9.9, "upper_mark_eV": -6.1}, "Ge 4p": {"electrons_per_atom": 3.3, "centre_eV": -3.01, "lower_mark_eV": -4.6, "upper_mark_eV": -1.2}}, "states_at_the_fermi_level_per_eV_per_atom": 0.81, "mean_states_per_eV_per_atom_in_ranges_from_the_fermi_level": {"−1.5 to 0 eV": 1.19, "−0.3 to 0 eV": 0.9, "0 to 0.3 eV": 0.88, "0 to 1.5 eV": 1.03}, "shares_at_the_fermi_level_percent": {"Ti 3d": 82, "V 3d": 6, "Ge 4p": 3, "the rest": 9}, "states_at_the_fermi_level_per_eV_per_atom_of_its_element": {"Ti 3d": 0.91, "V 3d": 0.55, "Ge 4s": 0.013, "Ge 4p": 0.13}}, "ground_state": {"method": "r²SCAN", "program": "our DFT code", "energy_above_hull_meV_per_atom": 97, "magnetic_order": "antiferromagnetic"}, "notes_on_the_results": {"notes": ["Within 1.5 eV of the Fermi level the density of states, per eV and atom and averaged over about 0.1 eV, is highest (1.47) at −1.20 eV. Within 1.5 eV of the Fermi level it is lowest (0.80) at +0.05 eV.", "The remaining notes are on the crystal's structure and ground state.", "In its magnetic order, a distortion strains the crystal by up to 0.5% and shifts atoms by up to 0.05 Å, which is averaged out in the structure that is given."]}, "run_times": {"this_property": ["Our DFT code, r²SCAN single point with density of states (22 atoms, 180 k-points, 1,210-point k-mesh for the density of states, spin-polarised): 4.8 min on 16 vCPUs (AMD EPYC)."]}}